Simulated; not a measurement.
{"formula": "Cs3SbBr7", "space_group": "P4/mbm", "property": "electric field gradients and quadrupole couplings", "method": {"name": "r²SCAN+rVV10", "program": "dft", "known_error": "In our tests on 74 crystals, none a known magnet or with a U, 83 quadrupole couplings lay typically 10% from the measured ones, but small ones can be far off, and in four salts with nearly degenerate d orbitals Fe's Mössbauer splittings were mostly 1.6 to 3 times too large."}, "notes": ["The gradients are for atoms at rest. Vzz is the tensor's principal value of largest size. A coupling is the size of eQVzz/h, for the isotope's tabulated quadrupole moment Q (Stone, IAEA, INDC(NDS)-0833, 2021). A site's number counts its element's sites in the structure's order.", "Spin–orbit coupling is left out, which can move the gradients at and beside Sb. In our tests it moved some heavy elements' by next to nothing, and Bi's in Bi₂Se₃ by over half.", "The gradients are those of the magnetic state, whose order, uneven filling of the orbitals or slight distortion can give a site a gradient or an asymmetry that the structure's symmetry forbids. Where it makes a site's atoms differ, the largest is given. An NQR line leaves out the hyperfine field of that order, which would split it.", "The remaining notes are on the crystal's structure and ground state.", "r²SCAN+rVV10 can choose the wrong magnetic order, or give one to a crystal that really has none."], "caution": "The crystal's structure or ground state is in some doubt; see the notes after the results.", "structure": {"cell": {"a": 10.641, "c": 7.573}, "sites": [["Cs", "2a", 0, 0, 0], ["Cs", "4h", 0.1738, 0.6738, 0.5], ["Sb", "2d", 0, 0.5, 0], ["Br", "2b", 0, 0, 0.5], ["Br", "4g", 0.1776, 0.6776, 0], ["Br", "8k", 0.3774, 0.8774, 0.2575]], "relaxed_in": "r²SCAN+rVV10", "starting_structure": "a calculated one from the Alexandria database"}, "values": {"sites": {"Cs1": {"Vzz_1e21_V_per_m2": -5.04, "asymmetry": 0.0, "isotope": "133Cs", "quadrupole_coupling_size_MHz": 0.418, "highest_NQR_line_MHz": 0.09}, "Cs2": {"Vzz_1e21_V_per_m2": 1.28, "asymmetry": 0.06, "isotope": "133Cs", "quadrupole_coupling_size_MHz": 0.107, "highest_NQR_line_MHz": 0.023}, "Sb": {"Vzz_1e21_V_per_m2": -3.32, "asymmetry": 0.11, "isotope": "121Sb", "quadrupole_coupling_size_MHz": 43.6, "highest_NQR_line_MHz": 13.0}, "Br1": {"Vzz_1e21_V_per_m2": 0.64, "asymmetry": 0.0, "Vzz_axis": "along c (towards a neighbouring Cs)", "isotope": "79Br", "quadrupole_coupling_size_MHz": 4.77, "highest_NQR_line_MHz": 2.38}, "Br2": {"Vzz_1e21_V_per_m2": 37.3, "asymmetry": 0.07, "Vzz_axis": "at right angles to c (towards a neighbouring Sb)", "isotope": "79Br", "quadrupole_coupling_size_MHz": 278, "highest_NQR_line_MHz": 139}, "Br3": {"Vzz_1e21_V_per_m2": 37.6, "asymmetry": 0.03, "Vzz_axis": "towards a neighbouring Sb", "isotope": "79Br", "quadrupole_coupling_size_MHz": 280, "highest_NQR_line_MHz": 140}}}, "ground_state": {"method": "r²SCAN+rVV10", "program": "dft", "energy_above_hull_meV_per_atom": 60, "magnetic_order": "antiferromagnetic"}, "notes_on_the_results": {"notes": ["By Löwdin's projections, Br1's p orbital along the axis of Vzz holds 1.84 electrons, and the two across it 1.85 each on average; Br2's p orbital along the axis of Vzz holds 1.54 electrons, and the two across it 1.88 each on average; Br3's p orbital along the axis of Vzz holds 1.54 electrons, and the two across it 1.89 each on average. These counts move charge from anions to cations, so they compare only between sites with like neighbours, and to about 0.03 electron. In our tests such counts followed large changes of a gradient, but not always those of about 10%.", "The remaining notes are on the crystal's structure and ground state.", "The ground state's band edges weren't searched for again with spin–orbit coupling, so its gap with that may be too wide.", "In r²SCAN+rVV10, a gap as narrow as this crystal's is often half the real one, or less.", "By the formula's charges, its Sb has a partly filled s shell, so in the real crystal those ions may split into two valences, and have no moments. In our tests the lowest forms of BaBiO₃, SrBiO₃ and BiO₂ had two Bi sites and no moments."]}, "run_times": {"this_property": ["r²SCAN+rVV10 single point with electric field gradients (44 atoms, 64 k-points, spin-polarised): 3.0 min on 16 vCPUs (Intel Xeon).", "r²SCAN+rVV10 single point (44 atoms, 64 k-points, spin-polarised): 4.9 min on 16 vCPUs (Intel Xeon).", "Together these used 2.1 vCPU-hours."]}}